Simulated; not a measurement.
{"formula": "TlGa4I5", "space_group": "Immm", "property": "relaxed structure and formation energy", "method": {"name": "r²SCAN+rVV10", "program": "our DFT code"}, "notes": ["A learned potential took the relaxation's first steps, and DFT finished it. No distortion of lower symmetry was looked for, except any that an order of spins or orbitals brings, so the crystal may be unstable against one.", "The values with spin–orbit coupling rest on a further run, with no atom moved. All the others leave it out. In our tests on six compounds, our DFT code and VASP differed by 0.01 eV per atom on average in the coupling's effect on the formation energy.", "The hull is built from a list of measured and predicted phases of these elements, in the same method. Most of those were relaxed by a learned potential and then loosely by DFT, which in a few left the potential's cell as it was.", "Without spin–orbit coupling, which lowers free atoms of Tl, Pb, Bi and Po, the cohesive energy is too high.", "A label such as Ga1 counts that element's sites, in the structure's order.", "The formation energy is relative to hcp Tl, α-Ga and solid I₂.", "Our list of phases has no other structure of this formula, so none was compared.", "Without spin–orbit coupling, the gap in r²SCAN+rVV10 of a halide of Tl or Pb is typically about 10% too narrow.", "With spin–orbit coupling a gap in r²SCAN+rVV10 is usually too narrow, so it needn't be nearer the real one than the gap without."], "structure": {"cell": {"a": 4.635, "b": 6.617, "c": 23.42}, "sites": [["Tl", "2a", 0, 0, 0], ["Ga", "4i", 0, 0, 0.2039], ["Ga", "4i", 0, 0, 0.3988], ["I", "2d", 0.5, 0, 0.5], ["I", "4j", 0.5, 0, 0.1088], ["I", "4j", 0.5, 0, 0.3027]], "relaxed_in": "r²SCAN+rVV10", "before_relaxation": {"source": "a calculated one from the Alexandria database", "space_group": "Immm", "cell": {"a": 4.734, "b": 6.742, "c": 23.866}, "sites": [["Tl", "2a", 0, 0, 0], ["Ga", "4i", 0, 0, 0.2036], ["Ga", "4i", 0, 0, 0.3984], ["I", "2d", 0.5, 0, 0.5], ["I", "4j", 0.5, 0, 0.1087], ["I", "4j", 0.5, 0, 0.3023]]}}, "values": {"formation_energy_eV_per_atom": -0.35, "energy_above_hull_meV_per_atom": 122, "cohesive_energy_eV_per_atom": 2.52, "band_gap_eV": 1.58, "gap_is_direct": false, "least_direct_gap_eV": 1.59, "density_g_per_cm3": 5.17, "volume_Å3_per_atom": 35.91, "magnetic_order": "none", "formation_energy_with_spin_orbit_eV_per_atom": -0.325, "band_gap_with_spin_orbit_eV": 1.47, "least_direct_gap_with_spin_orbit_eV": 1.49, "dimensions_of_bonding": 3, "is_polar": false, "nearest_neighbours_Å": {"Ga–I": 3.21, "Tl–I": 3.31}, "neighbours": {"Tl": "6 I (2 at 3.31 and 4 at 3.44 Å) [TlI₆ octahedron, angles 85 to 95°]", "Ga1": "6 I (2 at 3.21, 2 at 3.28 and 2 at 3.31 Å) [GaI₆ octahedron]", "Ga2": "6 I (2 at 3.23 and 4 at 3.31 Å) [GaI₆ octahedron]", "I1": "2 Tl at 3.31 Å and 4 Ga at 3.31 Å", "I2": "4 Ga (2 at 3.21 and 2 at 3.31 Å) and 2 Tl at 3.44 Å", "I3": "6 Ga (2 at 3.23, 2 at 3.28 and 2 at 3.31 Å)"}, "lowest_mixture_of_other_formulas": [{"formula": "TlGaI3", "space_group": "P2_1/c", "share_of_atoms": 0.5, "formation_energy_eV_per_atom": -0.645, "structure_is_from": "Alexandria"}, {"formula": "GaI2", "space_group": "C2/m", "share_of_atoms": 0.3, "formation_energy_eV_per_atom": -0.499, "structure_is_by_analogy": true}, {"formula": "Ga", "share_of_atoms": 0.2}], "energy_above_that_mixture_meV_per_atom": 122}, "notes_on_the_results": {"notes": ["Through its 6 I, Tl shares edges with 2 Tl and 10 Ga, and corners with 2 Tl (Tl–I–Tl 180°) and 4 Ga. Through its 6 I, Ga1 shares edges with 1 Tl and 11 Ga, and corners with 2 Tl and 4 Ga (Ga–I–Ga 175 to 179°). Through its 6 I, Ga2 shares edges with 4 Tl and 8 Ga, and corners with 6 Ga (Ga–I–Ga 174 to 180°).", "The GaI₂ in the mixture lies 15 meV per atom below a measured form, which is in space group R3c (COD 1537330).", "No moments survive from a start with parallel spins.", "The band gap is indirect, from the zone-boundary point k = (0, 0.5, 0.5) to the zone-boundary point k = (0.5, 0.5, 0). The least direct gap lies at the zone-boundary point k = (0.5, 0.5, 0). Here k is in the reciprocal axes of the conventional cell."], "on_the_method": {"known_error": "On compounds with a large volume per atom in our tests, it missed measured formation enthalpies by 0.06 eV per atom and volumes by 1.7% on average. Its competing phases and elements may have used any of our builds. Put on one zero, their energies agreed within 0.13 meV per atom in nine of ten, but about one magnetic run in fifty ended in another state."}}, "run_times": {"relaxation_and_ground_state": ["The learned potential PET-MAD, first guess at the structure, which DFT may not use (10 atoms): 9 s on 4 vCPUs (AMD EPYC).", "Our DFT code, r²SCAN+rVV10 single point, 2 runs (10 atoms): 8 s (15 k-points) and 11 s (25 k-points, spin-polarised) on 4 vCPUs (Intel Xeon).", "Our DFT code, r²SCAN+rVV10 relaxation (10 atoms, 25 k-points, 6 steps): 20 s on 4 vCPUs (Intel Xeon).", "Our DFT code, r²SCAN+rVV10 relaxation (10 atoms, 120 k-points, 2 steps): 14 s on 16 vCPUs (Intel Xeon).", "Our DFT code, r²SCAN+rVV10 single point with band energies (10 atoms, 25 k-points, bands at 59 k-points): 8 s on 16 vCPUs (Intel Xeon).", "Our DFT code, r²SCAN+rVV10 single point with band energies (10 atoms, 25 k-points, bands at 35 k-points): 16 s on 4 vCPUs (Intel Xeon).", "Our DFT code, r²SCAN+rVV10+SOC single point with band energies, 2 runs (10 atoms, 15 k-points): 14 s (bands at 7 k-points) and 14 s (with a search for the band edges over many further k-points) on 16 vCPUs (Intel Xeon).", "Together these used 18 vCPU-minutes."]}}